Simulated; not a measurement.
{"formula": "Pd2MnAl", "space_group": "Fm-3m", "property": "surface energy and work function", "of": {"face": "(1 1 1)", "terminations": ["Mn, with Pd at 0.89 Å beneath it as cut", "Pd, with Al at 0.89 Å beneath it as cut"]}, "method": {"name": "r²SCAN on a slab", "program": "dft", "known_error": "In our r²SCAN tests on four faces of Fe and Ni, work functions were 0.25 to 1.0 eV too low, and Fe's mean surface energy matched measurement; other magnets' are untested."}, "notes": ["The slab was started in the crystal's magnetic order, and no other was tried at the face.", "The surface stress is rough: in our test on one face of a metal, it went from 0.8 to 1.9 N/m with the mesh and the thickness.", "The moments are sizes, for each element's outermost atoms, however deep those lie. Each is within a sphere whose radius is about 0.4 of its atom's shortest bond, so a change in that bond at the face changes the value by that alone.", "The cut breaks 24.4 Pd–Mn (2.66 Å), 18.3 Mn–Al (3.08 Å), 18.3 Pd–Pd (3.08 Å) and 12.2 Pd–Al (2.66 Å) bonds per nm², for the two new faces together.", "The slab's two sides differ, so its energy and stress are their means, and any pair of numbers is in the order of the terminations.", "The slab is bare and stoichiometric. A learned potential (PET-OMat) chose its cut and starting positions, from which r²SCAN relaxed it, with its middle held. A reconstruction may have been missed, and no other thickness was tried.", "The remaining notes are on the crystal's structure and ground state.", "r²SCAN can give a metal moments that are too large, or that the real one lacks, and can choose the wrong order."], "caution": "The crystal's structure or ground state is in some doubt; see the notes after the results.", "values": {"mean_surface_energy_J_per_m2": 1.64, "work_function_eV": [3.66, 4.43], "mean_tensile_surface_stress_averaged_over_directions_N_per_m": 2.2, "outer_atoms_move_out_from_slab_middle_A": [{"Mn": -0.04}, {"Pd": -0.22}], "moment_within_spheres_of_topmost_atoms_μB": [{"Mn": 4.31}, {"Mn": 3.98}], "their_moment_within_spheres_in_the_crystal_μB": [{"Mn": 4.07}, {"Mn": 4.07}]}, "structure": {"cell": {"a": 6.151}, "sites": [["Pd", "8c", 0.25, 0.25, 0.25], ["Mn", "4a", 0, 0, 0], ["Al", "4b", 0.5, 0.5, 0.5]], "relaxed_in": "r²SCAN", "starting_structure": "a calculated one from the Materials Project", "slab": {"atoms": 12, "thickness_A": 10.7, "surface_cell": {"a": 4.35, "b": 4.35, "gamma": 120.0}}}, "ground_state": {"method": "r²SCAN", "program": "dft", "energy_above_hull_meV_per_atom": 17, "magnetic_order": "ferromagnetic", "kind_of_order_is_decided_in_this_method": false}, "notes_on_the_results": {"notes": ["Another cut of this face gives 1.67 J/m², as the mean of its two sides.", "The remaining notes are on the crystal's structure and ground state.", "The magnetic order is undecided, since the lowest states are too close to rank with confidence."]}, "run_times": {"this_property": ["The learned potential PET-OMat, first guess at the structure, which DFT may not use (4 atoms): 10 s on 4 vCPUs (AMD EPYC).", "The learned potential PET-OMat, screening and relaxations of candidate slabs, 3 runs (at most 96 atoms): from 19 s (1 face) to 61 s (8 faces) on 16 vCPUs (AMD EPYC), summing to 1.8 min.", "r²SCAN relaxation in a fixed cell, 5 runs (spin-polarised, cell with vacuum): from 19 s (12 atoms, 81 k-points, 5 steps) to 77 s (32 atoms, 36 k-points, 4 steps) on 16 vCPUs (AMD EPYC), summing to 3.9 min.", "r²SCAN single point, 7 runs (spin-polarised): from 19 s (12 atoms, 169 k-points, cell with vacuum) to 2.1 min (24 atoms, 104 k-points, cell with vacuum) on 16 vCPUs (AMD EPYC), summing to 6.4 min.", "r²SCAN single point, 3 runs (4 atoms, spin-polarised): from 63 s (3,211 k-points) to 2.1 min (3,510 k-points) on 4 vCPUs (AMD EPYC), summing to 4.9 min.", "Together these used 3.6 vCPU-hours.", "These runs were for 5 cuts of its faces together."]}}